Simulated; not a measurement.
{"formula": "Y4Rh4Ga", "space_group": "C2/m", "property": "optical response and colour of a metal", "method": {"name": "r²SCAN", "program": "dft", "known_error": "In our tests on 21 metals, its reflectance near 633 nm missed the measured one by 4 percentage points in the median, but by 19 to 28 in copper, TiN and AuAl₂, and in an earlier test by 38 in VN."}, "notes": ["The spectrum is that of independent particles, without local fields or spin–orbit coupling. The free electrons' damping isn't calculated, but taken as 0.1 eV. The transitions between bands are smeared by 0.1 eV, and their lifetimes, which would smooth peaks and dips, are left out.", "A reflectance is a flat surface's at normal incidence, and the colour is that of its mirror reflection in daylight. They and ε are means over polarisations. The film is free-standing and has that mean ε, and the sunlight is AM1.5G. The sphere is far smaller than the wavelength, and a value for a range is a mean over photon energy.", "The lowest plasmon is taken as the first energy at which ε₁ rises through zero with an ε₂ under 2, or under 5 if that zero is sharp. The strongest peak of energy loss can lie far higher. Over 8 eV ε₁ often grazes zero, so the plasmon can be many eV wide, and another zero could have counted. Its energy hasn't been tested against measurement."], "values": {"unscreened_plasma_energy_of_free_electrons_eV": 2.94, "least_unscreened_plasma_energy_over_polarisations_eV": 2.11, "polarisation_of_plasmon_and_onset": "in the direction in which the crystal conducts best", "lowest_plasmon_eV": 12.46, "interband_onset_eV": null, "reflectance_percent": {"450 nm": 51, "550 nm": 51, "633 nm": 53, "650 nm": 54}, "permittivity_at_633_nm": {"ε1": -0.21, "ε2": 18}, "interband_ε2": {"0.5 eV": 72, "0.75 eV": 43, "1 eV": 32, "1.25 eV": 27, "1.5 eV": 23, "2 eV": 17, "3 eV": 14, "5 eV": 6.6}, "plasmonic_quality_−ε1/ε2_at_633_nm": 0.01, "colour_CIELAB": {"L*": 77, "a*": 1, "b*": 0, "C*": 1}, "sunlight_absorbed_by_an_opaque_piece_percent": 43, "daylight_through_a_10_nm_film_percent": 26, "width_of_hyperbolic_range_eV": 0.0, "absorption_of_a_small_sphere_in_water_um2_per_um3": {"400 to 700 nm": 15, "700 to 1350 nm": 5.2}, "mean_interband_ε2_from_800_to_2500_nm": 36}, "structure": {"cell": {"a": 10.407, "b": 4.022, "c": 9.507, "beta": 111}, "sites": [["Y", "4i", 0.1043, 0, 0.3867], ["Y", "4i", 0.2461, 0, 0.8357], ["Rh", "4i", 0.3814, 0, 0.3797], ["Rh", "4i", 0.4577, 0, 0.1334], ["Ga", "2a", 0, 0, 0]], "relaxed_in": "r²SCAN", "starting_structure": "a guess, made by putting other elements into another crystal's structure, and relaxing or resizing it with learned potentials"}, "ground_state": {"method": "r²SCAN", "program": "dft", "energy_above_hull_meV_per_atom": 31, "magnetic_order": "none"}, "notes_on_the_results": {"notes": ["The free electrons' plasma energy is 2.94 eV (3.7 along b, 2.8 perpendicular to the bc plane and 2.1 along c). The plasmon is given for light polarised in the direction in which the crystal conducts best. With the transitions between bands, the lowest plasmon lies at 12.46 eV, where that polarisation's ε₁ rises through zero and ε₂, with the free electrons' part, is 1.1.", "For light polarised in the direction in which the crystal conducts best, the ε₂ of the transitions between bands is already over 1 at 0.3 eV, the lowest energy that is looked at, so no onset is given. A clear window, in which it stays under 1 just above the plasmon, is looked for only where the plasmon lies under 5 eV.", "At 633 nm, by axis, ε is −5.3 + 17i along b, 0.88 + 18i at 43° from a and 3.8 + 19i at 22° from c. Depending on the polarisation, the reflectance runs from 50 to 58%, a contrast of 8 points.", "The absorption of a small sphere of it in water has no strong, clear peak between 0.5 and 5 eV, but rises to 77 μm² per μm³ by 5 eV. The sphere's plasmon needs ε₁ near −3.5 and a small ε₂.", "From 0.73 eV to 3.32 eV, ε₁ is negative for one polarisation and positive for another. But to count as hyperbolic it has to be larger in size than ε₂ in both, and no such range is 0.05 eV wide. Within that stretch it comes nearest at 1.39 eV, where ε is −9.6 + 26i along b and 7.7 + 21i at 18° from a."]}, "run_times": {"this_property": ["r²SCAN single point with independent-particle optics (9 atoms, 384 k-points, 192-point k-mesh for the optics, 158 bands, k·p interpolation between the k-points): 42 s on 16 vCPUs (AMD EPYC)."]}}